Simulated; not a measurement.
{"formula": "Sr2NiWO6", "space_group": "I4/m", "property": "infrared spectrum", "method": {"name": "r²SCAN+U (U = 2.4 eV on Ni and 3 eV on W), from the harmonic vibrations at Γ and the Born charges, with those charges from Berry phases, and with the electronic permittivity in HSE06", "program": "dft", "known_error": "In our tests of r²SCAN on 200 measured infrared and Raman lines of 41 crystals, half of the frequencies were within 1.6% and nine in ten within 7%, soft ones worst, but no intensity was compared with a measurement; none of those tests was on a magnet."}, "notes": ["By symmetry, the optical modes are 3Ag + 3Bg + 3Eg, seen in Raman spectra alone; 4Au + 5Eu, seen in infrared spectra alone; and Bu, seen in neither.", "The magnetic order has less symmetry than the atoms, and the modes are averaged over its domains, so any splitting that it causes is left out.", "The lines are at their harmonic, transverse frequencies. Stability away from Γ wasn't calculated. Intensities are areas, averaged over directions and for a mole of the formula as it's written. A relative one has the largest as 100, and is null where symmetry forbids the line. Brackets give the direction of the field that is absorbed. Only the main shares of the kinetic energy are given. A line with no motion named may still stretch bonds.", "The values leave out spin–orbit coupling.", "The remaining notes are on the crystal's structure and ground state.", "In our tests on oxides of divalent Mn or Ni, the gap in r²SCAN with a U was mostly too narrow, by up to 1.8 eV.", "r²SCAN+U can choose the wrong magnetic order, or give one to a crystal that really has none."], "caution": "Some of these results are doubtful; see the notes after them.", "structure": {"cell": {"a": 5.555, "c": 7.968}, "sites": [["Sr", "4d", 0, 0.5, 0.25], ["Ni", "2a", 0, 0, 0], ["W", "2b", 0, 0, 0.5], ["O", "4e", 0, 0, 0.2591], ["O", "8h", 0.222, 0.2962, 0]], "relaxed_in": "r²SCAN+U (U = 2.4 eV on Ni and 3 eV on W)", "starting_structure": "a measured one from the Crystallography Open Database"}, "values": {"infrared_active_lines": 9, "strongest_line_cm-1": 620, "its_intensity_km_per_mol": 2818, "total_intensity_km_per_mol": 9956, "highest_polar_longitudinal_frequency_cm-1": 768, "lines": [{"frequency_cm-1": 27, "symmetry": "Eg", "relative_intensity": null, "raman_active": true, "kinetic_energy": "O 94%"}, {"frequency_cm-1": 131, "symmetry": "Eu (⊥ c)", "relative_intensity": 20, "raman_active": false, "kinetic_energy": "Sr 65%, W 17%"}, {"frequency_cm-1": 139, "symmetry": "Eg", "relative_intensity": null, "raman_active": true, "kinetic_energy": "Sr 94%"}, {"frequency_cm-1": 145, "symmetry": "Bg", "relative_intensity": null, "raman_active": true, "kinetic_energy": "Sr 100%"}, {"frequency_cm-1": 153, "symmetry": "Au (∥ c)", "relative_intensity": 7, "raman_active": false, "kinetic_energy": "Sr 66%, W 19%"}, {"frequency_cm-1": 170, "symmetry": "Ag", "relative_intensity": null, "raman_active": true, "kinetic_energy": "O 100%"}, {"frequency_cm-1": 249, "symmetry": "Eu (⊥ c)", "relative_intensity": 22, "raman_active": false, "kinetic_energy": "Ni 67%, O 26%"}, {"frequency_cm-1": 250, "symmetry": "Au (∥ c)", "relative_intensity": 7, "raman_active": false, "kinetic_energy": "Ni 82%"}, {"frequency_cm-1": 265, "symmetry": "Eu (⊥ c)", "relative_intensity": 0, "raman_active": false, "kinetic_energy": "O 79%"}, {"frequency_cm-1": 286, "symmetry": "Bu", "relative_intensity": null, "raman_active": false, "kinetic_energy": "O 100%"}, {"frequency_cm-1": 313, "symmetry": "Eu (⊥ c)", "relative_intensity": 93, "raman_active": false, "kinetic_energy": "O 66%, W 31%"}, {"frequency_cm-1": 317, "symmetry": "Au (∥ c)", "relative_intensity": 57, "raman_active": false, "kinetic_energy": "O 71%, W 29%"}, {"frequency_cm-1": 445, "symmetry": "Eg", "relative_intensity": null, "raman_active": true, "kinetic_energy": "O 100%"}, {"frequency_cm-1": 446, "symmetry": "Bg", "relative_intensity": null, "raman_active": true, "kinetic_energy": "O 100%"}, {"frequency_cm-1": 620, "symmetry": "Eu (⊥ c)", "relative_intensity": 100, "raman_active": false, "kinetic_energy": "O 97%", "motion": "stretches W–O"}, {"frequency_cm-1": 620, "symmetry": "Ag", "relative_intensity": null, "raman_active": true, "kinetic_energy": "O 100%", "motion": "stretches W–O"}, {"frequency_cm-1": 622, "symmetry": "Au (∥ c)", "relative_intensity": 47, "raman_active": false, "kinetic_energy": "O 97%", "motion": "stretches W–O"}, {"frequency_cm-1": 622, "symmetry": "Bg", "relative_intensity": null, "raman_active": true, "kinetic_energy": "O 100%", "motion": "stretches W–O"}, {"frequency_cm-1": 853, "symmetry": "Ag", "relative_intensity": null, "raman_active": true, "kinetic_energy": "O 100%", "motion": "stretches W–O"}]}, "measured": ["The measured highest Raman-active phonon that isn't an LO mode is 850 cm⁻¹, at room temperature, by Raman spectroscopy, on a nanocrystalline powder (Bijelić et al., Molecules, 2020).", "A measured frequency includes anharmonicity, which a harmonic one leaves out, and a mode that the measurement doesn't see can lie higher."], "ground_state": {"method": "r²SCAN+U", "program": "dft", "energy_above_hull_meV_per_atom": 0, "magnetic_order": "antiferromagnetic"}, "notes_on_the_results": {"notes": ["The field's k-mesh was a little too coarse. So HSE06's response is corrected by half of the change that PBEsol+U shows from that mesh to a converged one, since HSE06's electronic permittivity changed by about that share in our tests. Uncorrected, the mean electronic permittivity is 4.29. In our tests HSE06's electronic permittivity was 5% below the measured one in MnO, and 7 to 25% below PBEsol+U's in four oxides.", "The second strongest line, at 313 cm⁻¹, is 93% as strong as the strongest, so a small error could make them change places.", "The Born charges, as means over directions and each element's atoms, are 2.57 for Sr, 2.55 for Ni, 7.35 for W and −2.51 for O.", "The lowest vibration at Γ, at 27 cm⁻¹, is too near zero to tell whether the crystal would distort."]}, "run_times": {"this_property": ["r²SCAN+U finite-difference Γ-point phonons with their ground state (20 atoms, 32 k-points, spin-polarised): 27 min on 16 vCPUs (AMD EPYC).", "r²SCAN+U single point with Berry-phase polarisation, 31 runs (20 atoms, 48 k-points, spin-polarised): 36 to 84 s each on 16 vCPUs (AMD EPYC), summing to 36 min.", "HSE06 single point (20 atoms, 12 k-points, spin-polarised): 69 s on 16 vCPUs (AMD EPYC).", "HSE06 DFPT permittivity and Born charges with their ground state (20 atoms, 12 k-points, spin-polarised): 9.5 min on 16 vCPUs (AMD EPYC).", "PBEsol+U single point (20 atoms, 32 k-points, spin-polarised): 19 s on 4 vCPUs (AMD EPYC).", "PBEsol+U single point (20 atoms, 168 k-points, spin-polarised): 37 s on 16 vCPUs (AMD EPYC).", "PBEsol+U single point with band energies, 3 runs (20 atoms, 168 k-points, spin-polarised): from 33 s (bands at 67 k-points) to 38 s (bands at 15 k-points) on 16 vCPUs (AMD EPYC), summing to 1.8 min.", "PBEsol+U DFPT permittivity and Born charges with their ground state, 2 runs (20 atoms, spin-polarised): 45 s (12 k-points) and 3.1 min (32 k-points, 144-point k-mesh for the field's response in a reduced basis) on 16 vCPUs (AMD EPYC).", "Together these used 21 vCPU-hours."]}}